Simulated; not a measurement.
{"formula": "KAg2SbS4", "space_group": "I-42m", "property": "vacancy", "of": {"defect": "Sb vacancy", "ends_as": "S on Sb's site beside a vacancy of S", "charge": 0}, "method": {"name": "r²SCAN+rVV10 supercell, relaxed in a fixed cell", "program": "dft", "known_error": "In 25 pure metals the vacancy's energy was 0.3 eV from the measured one on average and up to 1.1 eV off, and five vacancies other than O's in compounds with a gap were 0.2 to 1.1 eV too low; no alloy or metallic compound was checked, and of magnetic compounds only two oxides, whose O vacancies were 0.3 and 0.9 eV too high."}, "notes": ["It is in a supercell of 64 atoms that repeats every 12.8 Å.", "In the compound the chemical potential of Sb is at most its element's, and wherever it is lower, the vacancy costs less by as much.", "Only the neutral defect was calculated, though in a crystal with a gap a charged one may cost less.", "The values leave out spin–orbit coupling.", "The remaining notes are on the crystal's structure and ground state.", "r²SCAN+rVV10 puts Cu's and Ag's filled d levels too high, so such a compound's gap is typically 0.6 to 1.1 eV too narrow, and can close."], "caution": "Some of these results are doubtful; see the notes after them.", "structure": {"cell": {"a": 6.865, "c": 8.349}, "sites": [["K", "2a", 0, 0, 0], ["Ag", "4d", 0, 0.5, 0.25], ["Sb", "2b", 0, 0, 0.5], ["S", "8i", 0.1996, 0.1996, 0.3409]], "relaxed_in": "r²SCAN+rVV10", "starting_structure": "a measured one from the Crystallography Open Database"}, "values": {"formation_energy_with_its_atom_put_in_its_element_eV": 2.64, "the_same_with_no_atom_moved_eV": 6.06, "element_as": "rhombohedral Sb (space group R-3m)", "change_of_net_moment_muB": 1.0}, "ground_state": {"method": "r²SCAN+rVV10", "program": "dft", "energy_above_hull_meV_per_atom": 8, "magnetic_order": "none"}, "notes_on_the_results": {"notes": ["In the unrelaxed cell, electrons or holes crowd the bands, for which our own rough estimate has taken 0.14 eV off. Without such corrections, relaxing gains 3.56 eV.", "Relaxing moves the nearest atoms: 4 S by 0.13 to 1.78 Å inwards. One S atom moves into the empty site and leaves its own, so the defect is an antisite beside a vacancy of S. The distances that shorten by 0.4 Å or more, to under 3.6 Å, are 2 S–S from 3.82 to 2.05 Å, 2 Ag–Ag from 4.17 to 3.00 Å, 2 Ag–Ag from 4.17 to 3.20 Å, 1 Ag–Ag from 4.17 to 3.34 Å, 2 Ag–Sb from 4.02 to 3.56 Å, 1 S–S from 3.88 to 2.77 Å and 5 more, which may include new bonds.", "The crystal's gap in r²SCAN+rVV10 is 0.59 eV, and the vacancy leaves no level deep in it, and no free electrons or holes.", "The vacancy is set against the supercell relaxed without it, which lies 0.07 eV under the undistorted crystal. A learned potential (PET-OMat) gave DFT its first guess. It finds the crystal itself ready to distort, as DFT does, so it didn't look for other minima, and one may be lower. Five further starting structures for DFT had a new bond or two between the vacancy's anions, or one anion moved into the empty site. One of the second kind gave the lowest form. Its lead over the other forms may include the crystal's own gain. Also relaxed: the same site from a starting structure with bonded anions, 0.83 eV higher (its largest move is Ag's 2.62 Å and its shortest new contact is S–S at 2.02 Å); the same site from a starting structure with bonded anions, 1.01 eV higher (its largest move is S's 0.91 Å and its shortest new contact is S–S at 2.10 Å); the same site from a starting structure with bonded anions, 1.12 eV higher (its largest move is S's 0.88 Å and its shortest new contact is S–S at 2.10 Å); the same site from its first guess, 2.22 eV higher."]}, "run_times": {"this_property": ["The learned potential PET-OMat, relaxations of a supercell with a vacancy (63 atoms, 1 defect position): 62 s on 16 vCPUs (AMD EPYC).", "r²SCAN+rVV10 relaxation in a fixed cell, 14 runs (2×2×2 k-mesh): from 27 s (63 atoms, 7 steps) to 2.5 min (63 atoms, 20 steps) on 16 vCPUs (AMD EPYC), summing to 15 min.", "r²SCAN+rVV10 single point, 18 runs: from 23 s (63 atoms, 2×2×2 k-mesh, spin-polarised) to 2.1 min (63 atoms, 3×3×3 k-mesh, spin-polarised) on 16 vCPUs (AMD EPYC), summing to 14 min.", "r²SCAN+rVV10 single point (8 atoms, 4×4×4 k-mesh): 5 s on 4 vCPUs (AMD EPYC 9R45).", "Together these used 7.9 vCPU-hours.", "Its runs, timed or not, include those on the perfect crystal, but not any shared ones behind its element's energy."]}}